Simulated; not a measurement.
{"series": "The ions of Ru(acac)2(CO)ₙ, in the gas", "what_changes": "the number of CO ligands, n", "about": "These values are gathered from the members' own records, and the series may have further members that aren't given here. A pair of members is compared in the methods that have both. The methods disagree on it if two put it in opposite orders, each by more than any stated margin, and it's otherwise too close to tell if one is within that margin. Signs are counted likewise. A percentage is null where the mean size is within the margin. Agreement between methods doesn't show that they're right.", "quantities": [{"quantity": "the vertical ionisation energy, in eV", "methods_and_checks": ["Single points in PySCF, in a triple-zeta basis with diffuse functions (quadruple zeta for CCSD(T)), on ωB97X-D3(BJ) structures, with a shared spin–orbit shift and, unless the value is vertical, zero-point energy. A member may never have been made. The check that follows covers only the members that are marked as within it. On 24 measured vertical ionisation energies of transition metals' compounds (d⁰ and d¹⁰ halides and oxides, metallocenes and two carbonyls), ωB97M-V is off by a mean of 0.22 eV (2.3%), which passes the limit of 5% that was set beforehand, as do its trends."], "members": [{"member": "Ru(acac)2", "ωB97M-V": 6.85, "PBE0-D3(BJ)": 6.55, "r²SCAN-D4": 6.4, "B2GP-PLYP-D3(BJ)": 6.71}, {"member": "Ru(acac)2(CO)", "ωB97M-V": 7.3, "PBE0-D3(BJ)": 7.08, "r²SCAN-D4": 6.85, "B2GP-PLYP-D3(BJ)": 7.28}, {"member": "Ru(acac)2(CO)2", "ωB97M-V": 7.94, "PBE0-D3(BJ)": 7.62, "r²SCAN-D4": 7.42, "B2GP-PLYP-D3(BJ)": 7.64}], "agreement": {"margin": 0.05, "all methods": {"on_each_member's_sign": {"agree": 3, "disagree": 0}, "on_each_pair's_order": {"agree": 3, "disagree": 0}}, "PBE0-D3(BJ) against ωB97M-V": {"on_each_member's_sign": {"agree": 3, "disagree": 0}, "on_each_pair's_order": {"agree": 3, "disagree": 0}, "mean_difference": -0.28, "mean_absolute_difference_as_percent_of_the_mean_size": 3.8, "mean_absolute_difference_in_changes_between_members_as_percent_of_their_mean_size": 9.2}, "r²SCAN-D4 against ωB97M-V": {"on_each_member's_sign": {"agree": 3, "disagree": 0}, "on_each_pair's_order": {"agree": 3, "disagree": 0}, "mean_difference": -0.473, "mean_absolute_difference_as_percent_of_the_mean_size": 6.4, "mean_absolute_difference_in_changes_between_members_as_percent_of_their_mean_size": 6.4}, "B2GP-PLYP-D3(BJ) against ωB97M-V": {"on_each_member's_sign": {"agree": 3, "disagree": 0}, "on_each_pair's_order": {"agree": 3, "disagree": 0}, "mean_difference": -0.153, "mean_absolute_difference_as_percent_of_the_mean_size": 2.1, "mean_absolute_difference_in_changes_between_members_as_percent_of_their_mean_size": 25.7}}}, {"quantity": "the adiabatic ionisation energy, in eV", "methods_and_checks": ["Single points in PySCF, in a triple-zeta basis with diffuse functions (quadruple zeta for CCSD(T)), on ωB97X-D3(BJ) structures, with a shared spin–orbit shift and, unless the value is vertical, zero-point energy. A member may never have been made. Each ion has the lowest form that any start reached. Other isomers weren't searched for, and may lie lower. The check that follows covers only the members that are marked as within it. On 23 measured adiabatic ionisation energies of transition metals' compounds (small oxides, carbonyls, Cp compounds and three monofluorides), ωB97M-V is off by a mean of 0.22 eV (2.9%), which passes the limit of 5% that was set beforehand, as do its trends."], "members": [{"member": "Ru(acac)2", "note": "In PBE0-D3(BJ) and r²SCAN-D4, Ru(acac)2⁺ slid away from the electronic state that it started in.", "ωB97M-V": 6.55, "PBE0-D3(BJ)": 6.27, "r²SCAN-D4": 6.14, "B2GP-PLYP-D3(BJ)": 6.43}, {"member": "Ru(acac)2(CO)", "ωB97M-V": 6.97, "PBE0-D3(BJ)": 6.78, "r²SCAN-D4": 6.61, "B2GP-PLYP-D3(BJ)": 7.0}, {"member": "Ru(acac)2(CO)2", "ωB97M-V": 7.38, "PBE0-D3(BJ)": 7.3, "r²SCAN-D4": 7.25, "B2GP-PLYP-D3(BJ)": 7.53}], "agreement": {"margin": 0.05, "all methods": {"on_each_member's_sign": {"agree": 3, "disagree": 0}, "on_each_pair's_order": {"agree": 3, "disagree": 0}}, "PBE0-D3(BJ) against ωB97M-V": {"on_each_member's_sign": {"agree": 3, "disagree": 0}, "on_each_pair's_order": {"agree": 3, "disagree": 0}, "mean_difference": -0.183, "mean_absolute_difference_as_percent_of_the_mean_size": 2.6, "mean_absolute_difference_in_changes_between_members_as_percent_of_their_mean_size": 24.1}, "r²SCAN-D4 against ωB97M-V": {"on_each_member's_sign": {"agree": 3, "disagree": 0}, "on_each_pair's_order": {"agree": 3, "disagree": 0}, "mean_difference": -0.3, "mean_absolute_difference_as_percent_of_the_mean_size": 4.3, "mean_absolute_difference_in_changes_between_members_as_percent_of_their_mean_size": 33.7}, "B2GP-PLYP-D3(BJ) against ωB97M-V": {"on_each_member's_sign": {"agree": 3, "disagree": 0}, "on_each_pair's_order": {"agree": 3, "disagree": 0}, "mean_difference": 0.02, "mean_absolute_difference_as_percent_of_the_mean_size": 1.4, "mean_absolute_difference_in_changes_between_members_as_percent_of_their_mean_size": 32.5}}}, {"quantity": "the adiabatic electron affinity, in eV", "methods_and_checks": ["Single points in PySCF, in a triple-zeta basis with diffuse functions (quadruple zeta for CCSD(T)), on ωB97X-D3(BJ) structures, with a shared spin–orbit shift and, unless the value is vertical, zero-point energy. A member may never have been made. Each ion has the lowest form that any start reached. Other isomers weren't searched for, and may lie lower. The check that follows covers only the members that are marked as within it. On 36 measured adiabatic electron affinities of transition metals' compounds (mostly oxides and carbonyls, with only two halides), ωB97M-V is off by a mean of 0.20 eV (9.8%), which passes the limit of 12% that was set beforehand, as do its trends."], "members": [{"member": "Ru(acac)2", "ωB97M-V": 0.97, "PBE0-D3(BJ)": 1.04, "r²SCAN-D4": 1.13, "B2GP-PLYP-D3(BJ)": 1.32}, {"member": "Ru(acac)2(CO)", "ωB97M-V": 1.07, "PBE0-D3(BJ)": 1.04, "r²SCAN-D4": 1.15, "B2GP-PLYP-D3(BJ)": 1.17}, {"member": "Ru(acac)2(CO)2", "ωB97M-V": 0.75, "PBE0-D3(BJ)": 0.82, "r²SCAN-D4": 0.82, "B2GP-PLYP-D3(BJ)": 0.97}], "agreement": {"margin": 0.05, "all methods": {"on_each_member's_sign": {"agree": 3, "disagree": 0}, "on_each_pair's_order": {"agree": 2, "disagree": 1}}, "PBE0-D3(BJ) against ωB97M-V": {"on_each_member's_sign": {"agree": 3, "disagree": 0}, "on_each_pair's_order": {"agree": 2, "disagree": 0, "too_close_to_tell": 1}, "mean_difference": 0.0367, "mean_absolute_difference_as_percent_of_the_mean_size": 6.1, "mean_absolute_difference_in_changes_between_members_as_percent_of_their_mean_size": 31.3}, "r²SCAN-D4 against ωB97M-V": {"on_each_member's_sign": {"agree": 3, "disagree": 0}, "on_each_pair's_order": {"agree": 2, "disagree": 0, "too_close_to_tell": 1}, "mean_difference": 0.103, "mean_absolute_difference_as_percent_of_the_mean_size": 11.1, "mean_absolute_difference_in_changes_between_members_as_percent_of_their_mean_size": 28.1}, "B2GP-PLYP-D3(BJ) against ωB97M-V": {"on_each_member's_sign": {"agree": 3, "disagree": 0}, "on_each_pair's_order": {"agree": 2, "disagree": 1}, "mean_difference": 0.223, "mean_absolute_difference_as_percent_of_the_mean_size": 24.0, "mean_absolute_difference_in_changes_between_members_as_percent_of_their_mean_size": 78.1}}}, {"quantity": "the peak of the total cross section for ionisation by electrons, in Å²", "methods_and_checks": ["The binary-encounter-Bethe (BEB) model, on PySCF's Hartree–Fock orbitals with its threshold moved to DFT's ionisation energy, or on G₀W₀'s levels from ωB97X-D3(BJ). Both have core potentials beyond Ne. On 1 measured peak cross section of a transition metal's compound, BEB on Hartree–Fock's levels is off by 0.30 Å² (2.0%), but that is too few to judge."], "members": [{"member": "Ru(acac)2", "BEB on Hartree–Fock's levels": 32.7, "BEB on G₀W₀'s levels": 39.5}, {"member": "Ru(acac)2(CO)", "BEB on Hartree–Fock's levels": 35.3, "BEB on G₀W₀'s levels": 42.1}, {"member": "Ru(acac)2(CO)2", "BEB on Hartree–Fock's levels": 37.0, "BEB on G₀W₀'s levels": 44.6}], "agreement": {"BEB on G₀W₀'s levels against BEB on Hartree–Fock's levels": {"on_each_member's_sign": {"agree": 3, "disagree": 0}, "on_each_pair's_order": {"agree": 3, "disagree": 0}, "mean_difference": 7.07, "mean_absolute_difference_as_percent_of_the_mean_size": 20.2, "mean_absolute_difference_in_changes_between_members_as_percent_of_their_mean_size": 18.6}}}, {"quantity": "the mean static electronic polarisability, in Å³", "methods_and_checks": ["ωB97M-V without its VV10 term, in PySCF, with all electrons in x2c-TZVPPall and diffuse functions. The polarisability is the electronic part alone, from the dipole in small static fields. The check that follows covers only the members that are marked as within it. On 16 measured polarisabilities (of hydrides, halides, three metallocenes and OsO4), ωB97M-V is off by a mean of 0.31 Å³ (3.6%), which passes the limit of 6% that was set beforehand, as do its trends."], "members": [{"member": "Ru(acac)2", "ωB97M-V": 27.3}, {"member": "Ru(acac)2(CO)", "ωB97M-V": 28.9}, {"member": "Ru(acac)2(CO)2", "ωB97M-V": 30.7}]}]}